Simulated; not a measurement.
{"formula": "ScHf2Pd4Ge4", "space_group": "Immm", "property": "plasma frequency and Fermi velocity", "method": {"name": "r²SCAN", "program": "The DFT code and BoltzTraP2 26.3.1", "known_error": "In our tests on 28 metals, its plasma frequencies missed the measured ones by 13% in the median and were mostly too high, most of all in the magnets Fe and FeSn, at 1.7 and 2.6 times the measured."}, "notes": ["BoltzTraP2 interpolated the bands from 1272 irreducible k-points. The sums over the Fermi surface are at 300 K, without spin–orbit coupling. The plasma frequency is Drude's, unscreened. All electrons are taken to have one mean free path λ, which isn't calculated. Correlations that make electrons heavier are left out."], "structure": {"cell": {"a": 4.007, "b": 6.976, "c": 13.342}, "sites": [["Sc", "2a", 0, 0, 0], ["Hf", "4j", 0.5, 0, 0.3765], ["Pd", "8l", 0, 0.2953, 0.3253], ["Ge", "4h", 0, 0.1868, 0.5], ["Ge", "4i", 0, 0, 0.2149]], "relaxed_in": "r²SCAN", "starting_structure": "a calculated one from the Open Quantum Materials Database"}, "values": {"plasma_frequency_eV": 2.5, "rms_fermi_velocity_1e5_m_per_s": 3.01, "resistivity_times_mean_free_path_1e-16_ohm_m2": 27.8, "lowest_plasma_frequency_eV": 1.85, "highest_plasma_frequency_eV": 3.02, "resistivity_times_mean_free_path_along_best_axis_1e-16_ohm_m2": 22.3, "resistivity_times_mean_free_path_along_worst_axis_1e-16_ohm_m2": 37.7}, "ground_state": {"method": "r²SCAN", "program": "dft", "energy_above_hull_meV_per_atom": 46, "magnetic_order": "none"}, "notes_on_the_results": {"notes": ["The plasma frequency is 3.02 eV along a, 2.49 along b and 1.85 along c, with a root mean square of 2.50. On their own k-mesh, these sums have 0.45 states per eV and atom at the Fermi level.", "The resistivity times λ is 22.3 × 10⁻¹⁶ Ω m² along a, 27.2 along b and 37.7 along c, with a harmonic mean of 27.8."]}, "run_times": {"this_property": ["r²SCAN single point with band energies, 7 runs (11 atoms, 240 k-points): from 8 s (bands at 77 k-points) to 30 s (bands at 1,272 k-points) on 16 vCPUs, summing to 2.3 min.", "BoltzTraP2, band interpolation and Boltzmann transport, 4 runs (11 atoms, 4 bands): from 2 s (77 irreducible k-points) to 9 s (1,272 irreducible k-points) on 4 vCPUs (Intel Xeon), summing to 16 s.", "Together these used 38 vCPU-minutes."]}}